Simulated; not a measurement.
{"series": "Crystals of Co with 3 ligands bound by 2 O", "what_changes": "the ligands, or the crystal's form", "about": "These values are gathered from the members' own records, and the series may have further members that aren't given here. A pair of members is compared in the methods that have both. The methods disagree on it if two put it in opposite orders, each by more than any stated margin, and it's otherwise too close to tell if one is within that margin. Signs are counted likewise. A percentage is null where the mean size is within the margin. Agreement between methods doesn't show that they're right.", "quantities": [{"quantity": "the static energy of sublimation, in kJ/mol", "methods_and_checks": ["Plane-wave PAW DFT in VASP 6.6.1, at 520 eV, without spin–orbit coupling. rev-vdW-DF2 relaxed the crystal, with its cell and in its starting symmetry unless a mode at Γ proved clearly unstable, and the free molecule. r²SCAN-D4, r²SCAN+rVV10 and, in all but the dearest crystals, PBE0-D4 are single points on those structures. The compound is taken to stay this crystal and to evaporate whole: melting, other crystal forms, the loss of a ligand and decomposition weren't calculated, so a value doesn't show that it can be sublimed. In a check against measurements, rev-vdW-DF2 met our marks for enthalpies and temperatures, but missed our mark for changes between like compounds. They're mostly halides, carbonyls, cyclopentadienyls and β-diketonates, with no amide or alkoxide. Some vibrations, single points and gases' shapes were redone after its first scores. On 69 measured crystals the enthalpy's mean error was 13% in rev-vdW-DF2, 13% in r²SCAN-D4, 19% in r²SCAN+rVV10 and 11% in PBE0-D4, with biases of +8%, +3%, +17% and +3%. Part of that is the measurements', as two of one compound differ by 13% on average, in the 39 that have several. In rev-vdW-DF2 the change between 92 like pairs was off by 14 kJ/mol (81% of its mean size), with the right sign in 40 of the 53 changes of 10 kJ/mol or more. On 29, the kelvins at which a measured pressure is reached were off by 8%, 12%, 8% and 12%, in that order of methods, and the pressures by a mean 1.0, 1.6, 1.0 and 1.7 powers of ten. For the 16 metal-organics, hypothetical packings included, log10 of the calculated pressure over the measured one averaged +1.2, +1.9, +0.1 and +2.4, and 9 M(acac)3's entropies of sublimation were 12 to 20% too high, which r²SCAN+rVV10's high enthalpies offset. Hypothetical packings were off by 24% in 25 enthalpies and 15% in 6 temperatures, in rev-vdW-DF2. The worst temperature, ZrBr4's, was off by -44%."], "members": [{"member": "Co(acac)3 (acac is CC(=O)C=C(C)[O-]) in P2_1/c, COD 2016055", "rev-vdW-DF2": 145.1, "r²SCAN-D4": 135.8, "r²SCAN+rVV10": 153.5, "PBE0-D4": 129.7}, {"member": "Co(acac)(tfac)2 (acac is CC(=O)C=C(C)[O-]; tfac is CC(=O)C=C([O-])C(F)(F)F) in P2_12_12_1, COD 7014965", "rev-vdW-DF2": 132.1, "r²SCAN-D4": 126.3, "r²SCAN+rVV10": 145.7, "PBE0-D4": 118.8}, {"member": "Co(C9H15O2)3 (C9H15O2 is CCCCC(C(C)=O)=C(C)[O-]) in P-1, COD 4345632", "note": "One k-point may be too few for the crystal's vibrations (its gap is 2.0 eV, and their cell has forces of up to 0.06 eV/Å), so the entropy and its lowest modes are less sure. Free Co(C9H15O2)3 has 1 mode under 15 cm⁻¹ in size. Unless it's only a group's turning, such a mode swings too far in the harmonic model, and each may overstate the pressure two to four times.", "rev-vdW-DF2": 202.0, "r²SCAN-D4": 179.6, "r²SCAN+rVV10": 209.1, "PBE0-D4": 167.2}], "agreement": {"margin": 2.0, "all methods": {"on_each_member's_sign": {"agree": 3, "disagree": 0}, "on_each_pair's_order": {"agree": 3, "disagree": 0}}, "r²SCAN-D4 against rev-vdW-DF2": {"on_each_member's_sign": {"agree": 3, "disagree": 0}, "on_each_pair's_order": {"agree": 3, "disagree": 0}, "mean_difference": -12.5, "mean_absolute_difference_as_percent_of_the_mean_size": 7.8, "mean_absolute_difference_in_changes_between_members_as_percent_of_their_mean_size": 23.7}, "r²SCAN+rVV10 against rev-vdW-DF2": {"on_each_member's_sign": {"agree": 3, "disagree": 0}, "on_each_pair's_order": {"agree": 3, "disagree": 0}, "mean_difference": 9.7, "mean_absolute_difference_as_percent_of_the_mean_size": 6.1, "mean_absolute_difference_in_changes_between_members_as_percent_of_their_mean_size": 9.3}, "PBE0-D4 against rev-vdW-DF2": {"on_each_member's_sign": {"agree": 3, "disagree": 0}, "on_each_pair's_order": {"agree": 3, "disagree": 0}, "mean_difference": -21.2, "mean_absolute_difference_as_percent_of_the_mean_size": 13.3, "mean_absolute_difference_in_changes_between_members_as_percent_of_their_mean_size": 30.8}}}, {"quantity": "the temperature at which the crystal's vapour pressure is 133 Pa, in K", "methods_and_checks": ["Plane-wave PAW DFT in VASP 6.6.1, at 520 eV, without spin–orbit coupling. rev-vdW-DF2 relaxed the crystal, with its cell and in its starting symmetry unless a mode at Γ proved clearly unstable, and the free molecule. r²SCAN-D4, r²SCAN+rVV10 and, in all but the dearest crystals, PBE0-D4 are single points on those structures. The compound is taken to stay this crystal and to evaporate whole: melting, other crystal forms, the loss of a ligand and decomposition weren't calculated, so a value doesn't show that it can be sublimed. Every method shares rev-vdW-DF2's harmonic vibrations. The crystal has no thermal expansion or disorder, which overstates the entropy of sublimation and the pressure. The gas is ideal, with one conformer and any mirror image. Above its melting point the real pressure is the liquid's, which is lower. In a check against measurements, rev-vdW-DF2 met our marks for enthalpies and temperatures, but missed our mark for changes between like compounds. They're mostly halides, carbonyls, cyclopentadienyls and β-diketonates, with no amide or alkoxide. Some vibrations, single points and gases' shapes were redone after its first scores. On 69 measured crystals the enthalpy's mean error was 13% in rev-vdW-DF2, 13% in r²SCAN-D4, 19% in r²SCAN+rVV10 and 11% in PBE0-D4, with biases of +8%, +3%, +17% and +3%. Part of that is the measurements', as two of one compound differ by 13% on average, in the 39 that have several. In rev-vdW-DF2 the change between 92 like pairs was off by 14 kJ/mol (81% of its mean size), with the right sign in 40 of the 53 changes of 10 kJ/mol or more. On 29, the kelvins at which a measured pressure is reached were off by 8%, 12%, 8% and 12%, in that order of methods, and the pressures by a mean 1.0, 1.6, 1.0 and 1.7 powers of ten. For the 16 metal-organics, hypothetical packings included, log10 of the calculated pressure over the measured one averaged +1.2, +1.9, +0.1 and +2.4, and 9 M(acac)3's entropies of sublimation were 12 to 20% too high, which r²SCAN+rVV10's high enthalpies offset. Hypothetical packings were off by 24% in 25 enthalpies and 15% in 6 temperatures, in rev-vdW-DF2. The worst temperature, ZrBr4's, was off by -44%."], "members": [{"member": "Co(acac)3 (acac is CC(=O)C=C(C)[O-]) in P2_1/c, COD 2016055", "rev-vdW-DF2": 428.0, "r²SCAN-D4": 399.0, "r²SCAN+rVV10": 454.0, "PBE0-D4": 380.0}, {"member": "Co(C9H15O2)3 (C9H15O2 is CCCCC(C(C)=O)=C(C)[O-]) in P-1, COD 4345632", "note": "One k-point may be too few for the crystal's vibrations (its gap is 2.0 eV, and their cell has forces of up to 0.06 eV/Å), so the entropy and its lowest modes are less sure. Free Co(C9H15O2)3 has 1 mode under 15 cm⁻¹ in size. Unless it's only a group's turning, such a mode swings too far in the harmonic model, and each may overstate the pressure two to four times.", "rev-vdW-DF2": 536.0, "r²SCAN-D4": 474.0, "r²SCAN+rVV10": 555.0, "PBE0-D4": 440.0}], "agreement": {"margin": 5.0, "all methods": {"on_each_member's_sign": {"agree": 2, "disagree": 0}, "on_each_pair's_order": {"agree": 1, "disagree": 0}}, "r²SCAN-D4 against rev-vdW-DF2": {"on_each_member's_sign": {"agree": 2, "disagree": 0}, "on_each_pair's_order": {"agree": 1, "disagree": 0}, "mean_difference": -45.5, "mean_absolute_difference_as_percent_of_the_mean_size": 9.4, "mean_absolute_difference_in_changes_between_members_as_percent_of_their_mean_size": 30.6}, "r²SCAN+rVV10 against rev-vdW-DF2": {"on_each_member's_sign": {"agree": 2, "disagree": 0}, "on_each_pair's_order": {"agree": 1, "disagree": 0}, "mean_difference": 22.5, "mean_absolute_difference_as_percent_of_the_mean_size": 4.7, "mean_absolute_difference_in_changes_between_members_as_percent_of_their_mean_size": 6.5}, "PBE0-D4 against rev-vdW-DF2": {"on_each_member's_sign": {"agree": 2, "disagree": 0}, "on_each_pair's_order": {"agree": 1, "disagree": 0}, "mean_difference": -72.0, "mean_absolute_difference_as_percent_of_the_mean_size": 14.9, "mean_absolute_difference_in_changes_between_members_as_percent_of_their_mean_size": 44.4}}}]}